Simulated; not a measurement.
{"formula": "TaPdTe5", "space_group": "Cmcm", "property": "optical response and colour of a metal", "method": {"name": "r²SCAN+rVV10", "program": "dft", "known_error": "In our tests on 21 metals, its reflectance near 633 nm missed the measured one by 4 percentage points in the median, but by 19 to 28 in copper, TiN and AuAl₂, and in an earlier test by 38 in VN."}, "notes": ["The spectrum is that of independent particles, without local fields or spin–orbit coupling. The free electrons' damping isn't calculated, but taken as 0.1 eV. The transitions between bands are smeared by 0.1 eV, and their lifetimes, which would smooth peaks and dips, are left out.", "A reflectance is a flat surface's at normal incidence, and the colour is that of its mirror reflection in daylight. They and ε are means over polarisations. The film is free-standing and has that mean ε, and the sunlight is AM1.5G. The sphere is far smaller than the wavelength, and a value for a range is a mean over photon energy.", "Local fields would change ε most for light polarised perpendicular to its layers.", "The lowest plasmon is taken as the first energy at which ε₁ rises through zero with an ε₂ under 2, or under 5 if that zero is sharp. The strongest peak of energy loss can lie far higher. Over 8 eV ε₁ often grazes zero, so the plasmon can be many eV wide, and another zero could have counted. Its energy hasn't been tested against measurement."], "values": {"unscreened_plasma_energy_of_free_electrons_eV": 3.4, "least_unscreened_plasma_energy_over_polarisations_eV": 0.89, "polarisation_of_plasmon_and_onset": "along a", "lowest_plasmon_eV": 17.92, "interband_onset_eV": null, "reflectance_percent": {"450 nm": 40, "550 nm": 46, "633 nm": 50, "650 nm": 50}, "permittivity_at_633_nm": {"ε1": 0.94, "ε2": 15}, "interband_ε2": {"0.5 eV": 54, "0.75 eV": 25, "1 eV": 19, "1.25 eV": 18, "1.5 eV": 15, "2 eV": 14, "3 eV": 9.7, "5 eV": 7.2}, "colour_CIELAB": {"L*": 74, "a*": 1, "b*": 7, "C*": 7}, "sunlight_absorbed_by_an_opaque_piece_percent": 50, "daylight_through_a_10_nm_film_percent": 37, "width_of_hyperbolic_range_eV": 0.33, "absorption_of_a_small_sphere_in_water_um2_per_um3": {"400 to 700 nm": 18, "700 to 1350 nm": 5.6}, "mean_interband_ε2_from_800_to_2500_nm": 23}, "structure": {"cell": {"a": 3.718, "b": 13.598, "c": 15.562}, "sites": [["Pd", "4a", 0, 0, 0], ["Ta", "4c", 0, 0.4877, 0.25], ["Te", "4c", 0, 0.8308, 0.25], ["Te", "8f", 0, 0.0985, 0.15], ["Te", "8f", 0, 0.3905, 0.0815]], "relaxed_in": "r²SCAN+rVV10", "starting_structure": "a guess, made by putting other elements into another crystal's structure, and relaxing or resizing it with learned potentials"}, "ground_state": {"method": "r²SCAN+rVV10", "program": "dft", "energy_above_hull_meV_per_atom": 0, "magnetic_order": "none"}, "notes_on_the_results": {"notes": ["The free electrons' plasma energy is 3.40 eV (4.5 along a, 0.9 along b and 3.7 along c). The plasmon is given for light polarised along a, where the crystal conducts best. That polarisation's ε₁ first rises through zero at 1.33 eV, but with an ε₂ of 19 that is too damped to count as a plasmon. The lowest zero that is sharp, or has little loss, is the plasmon at 17.92 eV.", "For light polarised along a, the ε₂ of the transitions between bands is already over 1 at 0.3 eV, the lowest energy that is looked at, so no onset is given. A clear window, in which it stays under 1 just above the plasmon, is looked for only where the plasmon lies under 5 eV.", "At 633 nm, by axis, ε is −4.3 + 21i along a, 11 + 10i along b and −3.4 + 13i along c. Depending on the polarisation, it reflects 58% along a, 38% along b and 53% along c, a contrast of 21 points by the unrounded values.", "The absorption of a small sphere of it in water has no strong, clear peak between 0.5 and 5 eV, but rises to 57 μm² per μm³ by 5 eV. The sphere's plasmon needs ε₁ near −3.5 and a small ε₂.", "From 0.3 eV, the lowest energy that is looked at, to 0.63 eV the crystal is hyperbolic: ε₁ is negative for one polarisation and positive for another, and in both larger in size than ε₂. The loss matters least at 0.43 eV, where ε is −76 + 54i along a, 14 + 10i along b and −37 + 155i along c. Its upper end is set by the negative ε₁, and just beyond it ε is −29 + 30i along a."]}, "run_times": {"this_property": ["r²SCAN+rVV10 single point with independent-particle optics (14 atoms, 225 k-points, 239 bands, k·p interpolation between the k-points): 2.0 min on 16 vCPUs (AMD EPYC)."]}}